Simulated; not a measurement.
{"formula": "MnAm6Si2S14", "space_group": "P3", "property": "relaxed structure and formation energy", "method": {"name": "r²SCAN", "program": "dft", "known_error": "On compounds of Pa to Cm in our tests, with or without rVV10, it missed over 50 measured formation enthalpies by 0.07 to 0.08 eV per atom and 147 volumes by 2.2% on average."}, "notes": ["DFT took every step of the relaxation. No distortion of lower symmetry was looked for, except any that an order of spins or orbitals brings, so the crystal may be unstable against one.", "The values with spin–orbit coupling rest on a further run, with no atom moved and the spins started along c. All the others leave it out. With Pa to Cm we haven't tested the coupling's effect on the formation energy against measurement, and it can differ much between functionals and between programs.", "The hull is built from a list of measured and predicted phases of these elements, in the same method. Most of those were relaxed by a learned potential and then loosely by DFT, which in a few left the potential's cell as it was.", "In our tests the cohesive energies of 22 transition metals missed by 0.4 eV per atom on average, and a compound carries its elements' errors in proportion.", "In our tests the cohesive energies of Th to Cm missed by up to 1 eV per atom.", "The density takes Am's mass number as 243.", "The states at the Fermi level are averaged over about 0.1 eV.", "A label such as Am1 counts that element's sites, in the structure's order.", "Our list of phases has no other structure of this formula, so none was compared.", "Nearly all the compounds of Am from which the hull is built are copies of like elements' compounds, so a missing competing phase is likelier than usual.", "A partly filled 5f shell has several states in r²SCAN, and a calculation can end in one that is up to 0.1 eV per atom above the lowest, with another gap and another ranking of the magnetic orders. In our tests against measurement, r²SCAN bound trivalent americium too weakly, by about 0.8 eV for each Am atom, and tetravalent by 0.4. So it can make americium divalent where it really isn't.", "The moments on americium are the spins alone, without the orbital moment. In trivalent americium, the usual kind, the orbital moment cancels the spin, so americium may really have no moment.", "Americium has no stable isotope, so this crystal is radioactive.", "Without a U, r²SCAN can turn an insulating sulfide or selenide with moments into a metal, as r²SCAN did GaV₄S₈ in our tests, though most such metals had no gap in HSE06 either.", "r²SCAN can give a metal moments that are too large, or that the real one lacks, and can choose the wrong order."], "caution": "Some of these results are doubtful; see the notes after them.", "values": {"formation_energy_eV_per_atom": -1.628, "energy_above_hull_meV_per_atom": 0, "cohesive_energy_eV_per_atom": 4.57, "band_gap_eV": 0.0, "states_at_fermi_level_per_eV_per_atom": 0.59, "unenhanced_sommerfeld_coefficient_mJ_per_K2_per_mol_of_atoms": 1.39, "density_g_per_cm3": 6.65, "volume_Å3_per_atom": 21.9, "magnetic_order": "ferromagnetic", "kind_of_order_is_decided_in_this_method": true, "net_moment_μB_per_formula_unit": 41.0, "formation_energy_with_spin_orbit_eV_per_atom": -1.658, "band_gap_with_spin_orbit_eV": 0.0, "states_at_fermi_level_with_spin_orbit_per_eV_per_atom": 0.89, "dimensions_of_bonding": 3, "is_polar": true, "nearest_neighbours_Å": {"Si–S": 2.08, "Mn–S": 2.48, "Am–S": 2.77}, "neighbours": {"Mn": "6 S (3 at 2.48 and 3 at 2.49 Å) [MnS₆ octahedron, angles 86 to 94°]", "Am1 and Am2": "8 S at 2.77 to 3.22 Å", "Si1 and Si2": "4 S at 2.08 to 2.13 Å [SiS₄ tetrahedron, angles 106 to 113°]", "S1, S2, S4 and S6": "1 Si at 2.08 to 2.13 Å and 3 Am at 2.86 to 3.02 Å", "S3 and S5": "1 Mn at 2.48 to 2.49 Å and 4 Am at 2.77 to 3.22 Å"}, "shortest_distances_of_other_pairs_Å": {"Mn–Am": 3.45, "Am–Si": 3.64}, "lowest_mixture_of_other_formulas": [{"formula": "Am3S4", "space_group": "I-43d", "share_of_atoms": 0.609, "formation_energy_eV_per_atom": -2.149, "structure_is_by_analogy": true}, {"formula": "SiS2", "space_group": "Ibam", "share_of_atoms": 0.261, "formation_energy_eV_per_atom": -0.759, "structure_is_from": "the Materials Project"}, {"formula": "MnS2", "space_group": "P-3m1", "share_of_atoms": 0.13, "formation_energy_eV_per_atom": -0.782, "structure_is_by_analogy": true}], "energy_above_that_mixture_meV_per_atom": -20}, "structure": {"cell": {"a": 10.057, "c": 5.75}, "sites": [["Mn", "1a", 0, 0, 0.0038], ["Am", "3d", 0.1269, 0.358, 0.2452], ["Am", "3d", 0.3591, 0.2338, 0.7315], ["Si", "1b", "1/3", "2/3", 0.662], ["Si", "1c", "2/3", "1/3", 0.1487], ["S", "1b", "1/3", "2/3", 0.0244], ["S", "1c", "2/3", "1/3", 0.5137], ["S", "3d", 0.0844, 0.2372, 0.7727], ["S", "3d", 0.1106, 0.587, 0.5173], ["S", "3d", 0.237, 0.1544, 0.2384], ["S", "3d", 0.5226, 0.1099, 0.01]], "relaxed_in": "r²SCAN", "before_relaxation": {"source": "a guess, made by putting other elements into another crystal's structure, with its cell estimated from like compounds, by learned potentials and a fit to DFT's volumes", "space_group": "P3", "cell": {"a": 10.099, "c": 5.643}, "sites": [["Mn", "1a", 0, 0, 0], ["Am", "3d", 0.1222, 0.3563, 0.2444], ["Am", "3d", 0.3564, 0.234, 0.739], ["Si", "1b", "1/3", "2/3", 0.6569], ["Si", "1c", "2/3", "1/3", 0.1496], ["S", "1b", "1/3", "2/3", 0.0278], ["S", "1c", "2/3", "1/3", 0.5212], ["S", "3d", 0.086, 0.2486, 0.7653], ["S", "3d", 0.1118, 0.5907, 0.5091], ["S", "3d", 0.2486, 0.1649, 0.2456], ["S", "3d", 0.5212, 0.1115, 0.0036]]}}, "notes_on_the_results": {"notes": ["Through its 6 S, Mn shares faces with 6 Am, and corners with 6 Am. Through its 8 S, each Am shares faces with 1 Mn and 2 Am, edges with 4 Am and 1 Si, and corners with 1 Mn, 6 Am and 2 Si. Through its 4 S, each Si shares edges with 3 Am, and corners with 6 Am.", "The formation energy is relative to antiferromagnetic δ-Mn (lower in r²SCAN than its usual form), distorted double hcp Am (antiferromagnetic in r²SCAN, unlike the real metal), diamond Si and orthorhombic S₈.", "The relaxed crystal is itself among the listed phases, one built by analogy with a form of Nd₆MnSi₂S₁₄.", "Any gap is under 0.05 eV, as the valence and conduction bands touch or nearly do. r²SCAN puts the filled 5f levels of americium too high and the empty ones too low, which can close a gap, and then makes its magnetic order unreliable.", "Spin–orbit coupling's change in the states at the Fermi level is so large that it may come from a sharp peak in the density of states, and is then unreliable."]}, "run_times": {"relaxation_and_ground_state": ["r²SCAN single point (23 atoms, 24 k-points, spin-polarised): 4.1 min on 4 vCPUs (Intel Xeon).", "r²SCAN single point, 16 runs (spin-polarised): from 55 s (46 atoms, 4×4×4 k-mesh, light settings) to 3.8 h (46 atoms, 126 k-points) on 16 vCPUs, summing to 4.8 h.", "r²SCAN relaxation (23 atoms, 112 k-points, spin-polarised, 9 steps): 20 min on 16 vCPUs (Intel Xeon).", "r²SCAN single point, with its SCF unconverged (46 atoms, 126 k-points, spin-polarised): 2.0 h on 16 vCPUs (AMD EPYC).", "r²SCAN single point, out of memory (46 atoms, 126 k-points, spin-polarised): 3 s on 32 vCPUs (Intel Xeon).", "r²SCAN relaxation, with its SCF unconverged, 2 runs (46 atoms, 126 k-points, spin-polarised): 87 min to 6.3 h each on 16 vCPUs.", "r²SCAN relaxation, out of memory (46 atoms, 126 k-points, spin-polarised): 12 s on 32 vCPUs (Intel Xeon).", "r²SCAN single point with band energies, 2 runs (23 atoms, 252 k-points, spin-polarised): 6.2 min (bands at 10 k-points) and 7.9 min (bands at 92 k-points) on 16 vCPUs (Intel Xeon).", "r²SCAN single point with density of states (23 atoms, 36 k-points, 288-point k-mesh for the density of states, spin-polarised): 2.8 min on 16 vCPUs (Intel Xeon).", "r²SCAN+SOC single point with density of states (23 atoms, 36 k-points, 288-point k-mesh for the density of states): 30 min on 16 vCPUs (Intel Xeon).", "Together these used 251 vCPU-hours."]}}